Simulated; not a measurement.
{"formula": "Hg2TeSe", "space_group": "I-42d", "property": "electric field gradients and quadrupole couplings", "method": {"name": "r²SCAN+rVV10", "program": "dft", "known_error": "These runs use's own PAW data, which differ from the ground state's."}, "notes": ["The gradients are for atoms at rest. Vzz is the tensor's principal value of largest size. A coupling is the size of eQVzz/h, for the isotope's tabulated quadrupole moment Q (Stone, IAEA, INDC(NDS)-0833, 2021).", "Spin–orbit coupling is left out, which can move the gradients at and beside Hg and Te. In our tests it moved some heavy elements' by next to nothing, and Bi's in Bi₂Se₃ by over half.", "We haven't compared a gradient at Hg with measurement, so the known error doesn't cover it."], "caution": "Some of these results are doubtful; see the notes after them.", "values": {"sites": {"Hg": {"Vzz_1e21_V_per_m2": -1.65, "asymmetry": 0.51, "Vzz_axis": "at 33° to its shortest bond (to Se)", "isotope": "201Hg", "quadrupole_coupling_size_MHz": 15.5, "highest_NQR_line_MHz": 8.06}, "Te": {"Vzz_1e21_V_per_m2": -2.58, "asymmetry": 0.0}, "Se": {"Vzz_1e21_V_per_m2": 1.87, "asymmetry": 0.0}}}, "structure": {"cell": {"a": 6.335, "c": 12.662}, "sites": [["Hg", "8d", 0.2696, 0.25, 0.125], ["Te", "4a", 0, 0, 0], ["Se", "4b", 0, 0, 0.5]], "relaxed_in": "r²SCAN+rVV10", "starting_structure": "a calculated one from the Alexandria database"}, "ground_state": {"method": "r²SCAN+rVV10", "program": "dft", "energy_above_hull_meV_per_atom": 17, "magnetic_order": "none"}, "notes_on_the_results": {"notes": ["At Te and Se, a coarser mesh of k-points may change the gradient by up to a quarter, or by 0.04 × 10²¹ V/m² where it is small.", "The remaining notes are on the crystal's structure and ground state.", "The ground state's bands, in r²SCAN+rVV10, touch or overlap only slightly, and that functional can close a real gap."]}, "run_times": {"this_property": ["r²SCAN+rVV10 single point with electric field gradients (8 atoms, 1,600 k-points): 77 s on 4 vCPUs (Intel Xeon).", "r²SCAN+rVV10 single point with electric field gradients on a coarser k-mesh as a check (8 atoms, 800 k-points): 43 s on 4 vCPUs (Intel Xeon).", "Together these used 8.0 vCPU-minutes."]}}